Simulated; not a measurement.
{"molecule": "OsOCl4", "what": "How tetrachlorooxoosmium ionises, takes up an electron and breaks into ions, in the gas", "formula": "Cl4OOs", "about": "Each species is calculated as one molecule in vacuum, in its lowest form found. Molecules are chosen to fill series, and some have never been made.", "series": ["The ions of MOCl4, in the gas", "The ions of OsOClₙ, in the gas", "Ions by the loss of O from MOCl4, in the gas", "Ions by the loss of O from OsOClₙ, in the gas", "Ions by the loss of Cl from MOCl4, in the gas", "Ions by the loss of Cl from OsOClₙ, in the gas"], "method": {"program": "PySCF 2.15.1, with density fitting. Our own code converges most of its orbitals, by direct minimisation, moves the atoms, and does some of its sums in a faster order.", "structures": "Relaxed in ωB97X-D3(BJ) and def2-TZVP (def2-SVP on C and H past 12 atoms), with core potentials beyond Kr, and with diffuse s and p functions for an anion. Differences of its forces gave the harmonic vibrations. Hirshfeld's charges and spins rest on spherical, spin-restricted Hartree–Fock atoms in their ground configurations, with fractional fillings.", "search": "A neutral's shapes, conformers and spins were searched with the learned potential OrbMol-v2, and then with DFT. Each ion was relaxed in its likely spins, first in def2-SVP, from the neutral's structure, from forms that the potential proposed and, with up to 8 atoms, from stretched and bent ones. It's the lowest form that any start reached, even if its bonds changed. Other isomers weren't searched for, and may lie lower.", "energies": "Differences of single points on those structures, with all electrons and scalar relativity (X2C), in x2c-TZVPPall with diffuse s, p and d functions (on H, x2c-TZVPall with a diffuse s). Each electronic state is the lowest found in ωB97X-D3(BJ), and the other methods start from it. Open shells are unrestricted, and so is a singlet where that was found to lower it. The main method is ωB97M-V, whose VV10 term is added after convergence, and B2GP-PLYP is a double hybrid. Each species has the spin that is lowest in ωB97M-V, unless all three other functionals put another lower. PBE0, and r²SCAN more so, tend to spread a hole or an extra electron too widely, which makes such ions too stable. An anion counts only if it holds its electron, in ωB97M-V and at its own structure, since the energy of one that doesn't depends on the basis.", "CCSD(T)": "On BHandHLYP's determinant of the same state, in x2c-QZVPPall with diffuse s to f functions (on H, x2c-TZVPPall with diffuse s and p). The empty orbitals are cut to the natural ones with fillings over about 10⁻⁴, and MP2 adds the rest. The valence is correlated, with the outer core of groups 1 to 12 and the filled d shell of groups 13 and 14. It isn't extrapolated to a complete basis.", "shared_terms": "Every method's value includes the same spin–orbit shift, from two-component X2C with Boettger's screening, in a split-valence basis, with 30% exact and 70% non-collinear Slater exchange, whose spin part is scaled where a transition metal's spin would otherwise change. In tests that scaling itself lowered a state by up to 0.14 eV (2% of an ionisation energy), and which states had it isn't recorded. The shift can also miss much of a degenerate level's lowering, which matters most in small radicals of heavy metals. Adiabatic values and thresholds are for 0 K, with the same unscaled zero-point energies. Vertical ones have none. An affinity is positive where the anion lies below the neutral."}, "checks_against_measurements": ["On 24 measured vertical ionisation energies of transition metals' compounds (d⁰ and d¹⁰ halides and oxides, metallocenes and two carbonyls), ωB97M-V is off by a mean of 0.22 eV (2.3%), which passes the limit of 5% that was set beforehand, as do its trends. It had no case like this one, so this counts as unchecked.", "On 23 measured adiabatic ionisation energies of transition metals' compounds (small oxides, carbonyls, Cp compounds and three monofluorides), ωB97M-V is off by a mean of 0.22 eV (2.9%), which passes the limit of 5% that was set beforehand, as do its trends. It had no case like this one, so this counts as unchecked.", "On 36 measured adiabatic electron affinities of transition metals' compounds (mostly oxides and carbonyls, with only two halides), ωB97M-V is off by a mean of 0.20 eV (9.8%), which passes the limit of 12% that was set beforehand, as do its trends. It had no case like this one, so this counts as unchecked.", "On 14 measured vertical detachment energies (two thirds of them of metal halides' closed-shell anions), ωB97M-V is off by a mean of 0.13 eV (2.7%), but that is too few to judge. It gave no value for 1 more. Its mean signed error is -2.0%, and its largest is 0.22 eV. Its differences between related molecules are 17% off, and 5 of the 5 that are clearly not zero have the right sign. The other methods' mean errors are PBE0-D3(BJ) 11.1% on 14, r²SCAN-D4 15.0% on 14, B2GP-PLYP-D3(BJ) 5.4% on 14, CCSD(T) 1.2% on 14.", "On 16 measured thresholds of dissociative ionisation (of halomethanes, three hydrides and three carbonyls), ωB97M-V is off by a mean of 0.25 eV (2.1%), which passes the limit of 3% that was set beforehand, as do its trends. It had no case like this one, so this counts as unchecked.", "Vertical affinities and the other thresholds have no check of their own."], "check_of_the_search": "120 of these molecules, of up to 25 atoms, were drawn at random and calculated again from other starts, with twice the search. Of 63 main-group ones, 59 kept their ionisation energies and adiabatic affinity within 0.05 eV (about 0.5% of an ionisation energy), and in 1 a value changed by over 0.2 eV or only one search found the ion. Of 57 with a transition metal, 54 kept their ionisation energies and adiabatic affinity within 0.05 eV (about 0.5% of an ionisation energy), and in none a value changed by over 0.2 eV or only one search found the ion.", "check_in_a_second_code": "Psi4 1.11 repeated ωB97M-V's single points for 56 small molecules drawn at random, from its own first guess and with no search for the electronic state. Of 99 adiabatic ionisation energies and affinities, 88 agree within 0.02 eV (about 0.2% of an ionisation energy, or 1% of an affinity), and 9 differ by over 0.1 eV. In 8 of those Psi4's total energies are the higher, as they would be if it stopped in a higher state. The median difference is 0.3 meV. ", "doubts": ["Some of these results are doubtful; see the notes after them."], "ionisation": {"vertical_ionisation_energy": {"eV": {"ωB97M-V": 10.56, "PBE0-D3(BJ)": 10.15, "r²SCAN-D4": 9.76, "B2GP-PLYP-D3(BJ)": 10.07, "CCSD(T)": 10.3}, "agreement": "They agree on its sign, and span 0.80 eV (8% of ωB97M-V's).", "of_which_eV": {"spin–orbit": 0.05}}, "adiabatic_ionisation_energy": {"eV": {"ωB97M-V": 10.48, "PBE0-D3(BJ)": 10.07, "r²SCAN-D4": 9.7, "B2GP-PLYP-D3(BJ)": 10.02, "CCSD(T)": 10.25}, "agreement": "They agree on its sign, and span 0.78 eV (7% of ωB97M-V's).", "of_which_eV": {"zero-point": 0.0, "spin–orbit": 0.06}}, "the_ion's_relaxation_from_the_neutral's_structure_in_ωB97M-V_eV": -0.08, "the_orbital_that_is_emptied_in_ωB97M-V": {"percent_on": {"Os 5d": 56, "Cl 3p": 43}, "rms_radius_Å": 1.8, "without_that_electron_it_is_a": "doublet"}}, "attachment": {"vertical_electron_affinity": {"eV": {"ωB97M-V": 3.43, "PBE0-D3(BJ)": 3.25, "r²SCAN-D4": 3.02, "B2GP-PLYP-D3(BJ)": 3.01, "CCSD(T)": 3.17}, "agreement": "They agree on its sign, and span 0.42 eV (12% of ωB97M-V's).", "of_which_eV": {"spin–orbit": 0.22}}, "adiabatic_electron_affinity": {"eV": {"ωB97M-V": 3.99, "PBE0-D3(BJ)": 3.78, "r²SCAN-D4": 3.63, "B2GP-PLYP-D3(BJ)": 3.68, "CCSD(T)": 3.82}, "agreement": "They agree on its sign, and span 0.36 eV (9% of ωB97M-V's).", "of_which_eV": {"zero-point": 0.03, "spin–orbit": 0.07}}, "anion's_vertical_detachment_energy": {"eV": {"ωB97M-V": 4.42, "PBE0-D3(BJ)": 4.16, "r²SCAN-D4": 3.87, "B2GP-PLYP-D3(BJ)": 3.87, "CCSD(T)": 4.09}, "agreement": "They agree on its sign, and span 0.55 eV (12% of ωB97M-V's).", "of_which_eV": {"spin–orbit": 0.03}}, "the_ion's_relaxation_from_the_neutral's_structure_in_ωB97M-V_eV": -0.69, "the_extra_electron's_orbital_in_the_relaxed_anion_in_ωB97M-V": {"percent_on": {"Os 5d": 53, "O 2p": 29, "Cl 3p": 17}, "rms_radius_Å": 1.6, "without_that_electron_it_is_a": "singlet"}}, "breaking": {"a_threshold_is": "The least energy that an electron has to bring, for two parts at rest in their lowest forms. An ion can appear later than that, since no barrier or rate of breaking is calculated, and attachment happens only at the molecule's resonances, which aren't calculated either. A negative threshold means that the step gives out energy. To break a bond into neutrals or an ion pair, an electron usually has to excite the molecule first, which can take several eV more than the energy given. Only the breaks that are listed were calculated, and another, such as one within a ligand or the loss of H2 or HX, may need less.", "breaks": [{"parts": [{"species": "OsCl4", "name": "osmium tetrachloride", "spins": {"OsCl4": "quintet", "OsCl4⁺": "doublet", "OsCl4⁻": "quartet"}, "in_ωB97M-V_eV": {"adiabatic ionisation energy": 9.13, "adiabatic electron affinity": 4.21}}, {"species": "O", "name": "oxygen atom", "spins": {"O": "triplet", "O⁺": "quartet", "O⁻": "doublet"}, "in_ωB97M-V_eV": {"adiabatic ionisation energy": 13.79, "adiabatic electron affinity": 1.47}}], "thresholds": [{"bond dissociation energy at 0 K": "OsOCl4 → OsCl4 + O", "eV": {"ωB97M-V": 4.46, "PBE0-D3(BJ)": 4.49, "r²SCAN-D4": 4.9, "B2GP-PLYP-D3(BJ)": 5.16, "CCSD(T)": 4.8}, "agreement": "They agree on its sign, and span 0.70 eV (16% of ωB97M-V's).", "of_which_eV": {"zero-point": -0.12, "spin–orbit": -0.05}}, {"dissociative ionisation": "e⁻ + OsOCl4 → OsCl4⁺ + O + 2 e⁻", "eV": {"ωB97M-V": 13.59, "PBE0-D3(BJ)": 13.42, "r²SCAN-D4": 13.63, "B2GP-PLYP-D3(BJ)": 13.88, "CCSD(T)": 13.85}, "agreement": "They agree on its sign, and span 0.46 eV (3% of ωB97M-V's).", "of_which_eV": {"zero-point": -0.12, "spin–orbit": -0.08}, "dissociation_energy_of_OsOCl4⁺_into_these_in_ωB97M-V_eV": 3.11}, {"dissociative ionisation": "e⁻ + OsOCl4 → OsCl4 + O⁺ + 2 e⁻", "eV": {"ωB97M-V": 18.25, "PBE0-D3(BJ)": 18.32, "r²SCAN-D4": 18.59, "B2GP-PLYP-D3(BJ)": 18.8, "CCSD(T)": 18.3}, "agreement": "They agree on its sign, and span 0.55 eV (3% of ωB97M-V's).", "of_which_eV": {"zero-point": -0.12, "spin–orbit": -0.05}, "dissociation_energy_of_OsOCl4⁺_into_these_in_ωB97M-V_eV": 7.77}, {"dissociative attachment": "e⁻ + OsOCl4 → OsCl4⁻ + O", "eV": {"ωB97M-V": 0.25, "PBE0-D3(BJ)": 0.6, "r²SCAN-D4": 1.11, "B2GP-PLYP-D3(BJ)": 1.14, "CCSD(T)": 0.66}, "agreement": "They agree on its sign, and span 0.89 eV (356% of ωB97M-V's).", "of_which_eV": {"zero-point": -0.13, "spin–orbit": 0.0}, "dissociation_energy_of_OsOCl4⁻_into_these_in_ωB97M-V_eV": 4.24}, {"dissociative attachment": "e⁻ + OsOCl4 → OsCl4 + O⁻", "eV": {"ωB97M-V": 2.99, "PBE0-D3(BJ)": 3.12, "r²SCAN-D4": 3.41, "B2GP-PLYP-D3(BJ)": 3.78, "CCSD(T)": 3.41}, "agreement": "They agree on its sign, and span 0.79 eV (26% of ωB97M-V's).", "of_which_eV": {"zero-point": -0.12, "spin–orbit": -0.05}, "dissociation_energy_of_OsOCl4⁻_into_these_in_ωB97M-V_eV": 6.98}, {"ion pair": "e⁻ + OsOCl4 → OsCl4⁺ + O⁻ + e⁻", "eV": {"ωB97M-V": 12.12, "PBE0-D3(BJ)": 12.06, "r²SCAN-D4": 12.14, "B2GP-PLYP-D3(BJ)": 12.51, "CCSD(T)": 12.46}, "agreement": "They agree on its sign, and span 0.45 eV (4% of ωB97M-V's).", "of_which_eV": {"zero-point": -0.12, "spin–orbit": -0.08}}]}, {"parts": [{"species": "OsOCl3", "name": "trichlorooxoosmium", "spins": {"OsOCl3": "doublet", "OsOCl3⁺": "triplet", "OsOCl3⁻": "singlet"}, "in_ωB97M-V_eV": {"adiabatic ionisation energy": 9.43, "adiabatic electron affinity": 3.44}}, {"species": "Cl", "name": "chlorine atom", "spins": {"Cl": "doublet", "Cl⁺": "triplet", "Cl⁻": "singlet"}, "in_ωB97M-V_eV": {"adiabatic ionisation energy": 12.99, "adiabatic electron affinity": 3.59}}], "thresholds": [{"bond dissociation energy at 0 K": "OsOCl4 → OsOCl3 + Cl", "eV": {"ωB97M-V": 2.23, "PBE0-D3(BJ)": 2.34, "r²SCAN-D4": 2.49, "B2GP-PLYP-D3(BJ)": 2.52, "CCSD(T)": 2.37}, "agreement": "They agree on its sign, and span 0.29 eV (13% of ωB97M-V's).", "of_which_eV": {"zero-point": -0.07, "spin–orbit": -0.12}}, {"dissociative ionisation": "e⁻ + OsOCl4 → OsOCl3⁺ + Cl + 2 e⁻", "eV": {"ωB97M-V": 11.66, "PBE0-D3(BJ)": 11.49, "r²SCAN-D4": 11.37, "B2GP-PLYP-D3(BJ)": 11.61, "CCSD(T)": 11.64}, "agreement": "They agree on its sign, and span 0.29 eV (2% of ωB97M-V's).", "of_which_eV": {"zero-point": -0.05, "spin–orbit": -0.03}, "dissociation_energy_of_OsOCl4⁺_into_these_in_ωB97M-V_eV": 1.18}, {"dissociative ionisation": "e⁻ + OsOCl4 → OsOCl3 + Cl⁺ + 2 e⁻", "eV": {"ωB97M-V": 15.22, "PBE0-D3(BJ)": 15.31, "r²SCAN-D4": 15.52, "B2GP-PLYP-D3(BJ)": 15.41, "CCSD(T)": 15.27}, "agreement": "They agree on its sign, and span 0.30 eV (2% of ωB97M-V's).", "of_which_eV": {"zero-point": -0.07, "spin–orbit": -0.09}, "dissociation_energy_of_OsOCl4⁺_into_these_in_ωB97M-V_eV": 4.73}, {"dissociative attachment": "e⁻ + OsOCl4 → OsOCl3⁻ + Cl", "eV": {"ωB97M-V": -1.22, "PBE0-D3(BJ)": -0.81, "r²SCAN-D4": -0.41, "B2GP-PLYP-D3(BJ)": -0.65, "CCSD(T)": -0.97}, "agreement": "They agree on its sign, and span 0.81 eV (66% of ωB97M-V's).", "of_which_eV": {"zero-point": -0.09, "spin–orbit": -0.15}, "dissociation_energy_of_OsOCl4⁻_into_these_in_ωB97M-V_eV": 2.77}, {"dissociative attachment": "e⁻ + OsOCl4 → OsOCl3 + Cl⁻", "eV": {"ωB97M-V": -1.36, "PBE0-D3(BJ)": -1.18, "r²SCAN-D4": -1.08, "B2GP-PLYP-D3(BJ)": -0.99, "CCSD(T)": -1.15}, "agreement": "They agree on its sign, and span 0.37 eV (27% of ωB97M-V's).", "of_which_eV": {"zero-point": -0.07, "spin–orbit": -0.08}, "dissociation_energy_of_OsOCl4⁻_into_these_in_ωB97M-V_eV": 2.63}, {"ion pair": "e⁻ + OsOCl4 → OsOCl3⁺ + Cl⁻ + e⁻", "eV": {"ωB97M-V": 8.08, "PBE0-D3(BJ)": 7.97, "r²SCAN-D4": 7.8, "B2GP-PLYP-D3(BJ)": 8.1, "CCSD(T)": 8.12}, "agreement": "They agree on its sign, and span 0.32 eV (4% of ωB97M-V's).", "of_which_eV": {"zero-point": -0.05, "spin–orbit": 0.01}}]}], "notes": ["In ωB97M-V the lowest dissociative ionisation here is e⁻ + OsOCl4 → OsOCl3⁺ + Cl + 2 e⁻, at 11.66 eV. It's the lowest in the other methods too.", "In ωB97M-V the lowest dissociative attachment here is e⁻ + OsOCl4 → OsOCl3 + Cl⁻, at -1.36 eV. It's the lowest in the other methods too."]}, "structures": [{"species": "OsOCl4", "spin": "singlet", "spins_relaxed": ["singlet", "triplet"], "starts_relaxed": {"by the learned potential": 22, "by DFT": 10}, "in_ωB97X-D3(BJ)": {"parts": [{"part": "Os", "count": 1, "Hirshfeld_charge_e": 0.55}, {"part": "O", "count": 1, "distances_Å": {"Os–O": 1.627}, "Hirshfeld_charge_e": -0.1}, {"part": "Cl", "count": 4, "distances_Å": {"Os–Cl": 2.251}, "Hirshfeld_charge_e": -0.11}], "angles_degrees": {"Cl–Os–Cl": [84, 143], "Cl–Os–O": [108, 109]}, "zero_point_energy_eV": 0.258, "harmonic_wavenumbers_cm⁻¹": "60 167 190 191 220 275 277 373 422 423 423 1148", "atoms_Å": "Os 0.000 0.000 0.000; O -0.852 -0.419 -1.322; Cl -0.510 -1.435 1.658; Cl 1.964 -1.098 -0.038; Cl 1.255 1.800 -0.504; Cl -1.215 1.466 1.201"}}, {"species": "OsOCl4⁺", "spin": "doublet", "⟨S²⟩_in_ωB97M-V": 0.76, "starts_relaxed": {"by the learned potential": 22, "by DFT": 11}, "in_ωB97X-D3(BJ)": {"parts": [{"part": "Os", "count": 1, "Hirshfeld_charge_e": 0.71, "Hirshfeld_spin": 0.63}, {"part": "O", "count": 1, "distances_Å": {"Os–O": 1.631}, "Hirshfeld_charge_e": -0.02, "Hirshfeld_spin": -0.04}, {"part": "Cl", "count": 4, "distances_Å": {"Os–Cl": 2.211}, "Hirshfeld_charge_e": 0.08, "Hirshfeld_spin": 0.1}], "angles_degrees": {"Cl–Os–Cl": [85, 146, 147], "Cl–Os–O": [107]}, "zero_point_energy_eV": 0.254, "harmonic_wavenumbers_cm⁻¹": "40 143 146 180 251 274 276 326 434 434 453 1143", "atoms_Å": "Os 0.000 0.000 0.000; O -0.841 -0.417 -1.334; Cl -0.548 -1.454 1.573; Cl 1.921 -1.093 -0.082; Cl 1.200 1.777 -0.538; Cl -1.256 1.423 1.134"}}, {"species": "OsOCl4⁻", "spin": "doublet", "⟨S²⟩_in_ωB97M-V": 0.75, "spins_relaxed": ["doublet", "quartet"], "starts_relaxed": {"by the learned potential": 44, "by DFT": 19}, "in_ωB97X-D3(BJ)": {"parts": [{"part": "Os", "count": 1, "Hirshfeld_charge_e": 0.39, "Hirshfeld_spin": 0.6}, {"part": "O", "count": 1, "distances_Å": {"Os–O": 1.679}, "Hirshfeld_charge_e": -0.24, "Hirshfeld_spin": 0.33}, {"part": "Cl", "count": 2, "distances_Å": {"Os–Cl": 2.256}, "Hirshfeld_charge_e": -0.21, "Hirshfeld_spin": 0.0}, {"part": "Cl", "count": 2, "distances_Å": {"Os–Cl": 2.358}, "Hirshfeld_charge_e": -0.36, "Hirshfeld_spin": 0.04}], "angles_degrees": {"Cl–Os–Cl": [88, 130, 171], "Cl–Os–O": [94, 95, 115]}, "zero_point_energy_eV": 0.228, "harmonic_wavenumbers_cm⁻¹": "81 148 153 166 167 216 231 324 328 390 409 1057", "atoms_Å": "Os 0.000 0.000 0.000; O -0.912 -0.503 -1.317; Cl -0.268 -1.244 1.863; Cl 1.862 -1.343 -0.539; Cl 1.295 1.809 -0.373; Cl -1.664 1.454 0.822"}}], "notes_on_the_results": {"doubts": ["ωB97M-V is 0.41 eV from CCSD(T) for e⁻ + OsOCl4 → OsCl4 + O⁻ (and over 0.35 eV for 1 more threshold), so the main value is unsure.", "CCSD(T) is unsure, since its triples move it by 0.96 eV for e⁻ + OsOCl4 → OsCl4⁻ + O (and over 0.6 eV for 3 more thresholds).", "The methods disagree on the spin of OsCl4: the singlet is lower in B2GP-PLYP-D3(BJ), by up to 0.04 eV. The relaxed OsCl4 is taken as the quintet in every method."]}, "run_times": ["search over shapes, conformers and spins, with the learned potential OrbMol-v2, 3 runs (5 to 6 atoms): 20 to 33 s each on 4 vCPUs (AMD EPYC).", "ωB97X-D3(BJ) relaxations of a neutral species, with its vibrations, and its single points in four functionals and with spin–orbit coupling, and its ions at that structure, its Hartree–Fock orbitals and its dipole in small fields, in PySCF, 3 runs (5 to 6 atoms): 1,205 to 1,941 s each on 8 vCPUs (AMD EPYC).", "CCSD(T) in a quadruple-zeta basis, in PySCF, 6 runs (6 atoms): 498 to 9,712 s each on 32 vCPUs (AMD EPYC, Intel Xeon).", "search over the ions' shapes, conformers and spins, with the learned potential OrbMol-v2, 3 runs (5 to 6 atoms): 33 to 53 s each on 4 vCPUs (AMD EPYC).", "ωB97X-D3(BJ) relaxations of a cation, with its vibrations, and its single points in four functionals and with spin–orbit coupling, in PySCF, 3 runs (5 to 6 atoms): 1,467 to 1,914 s each on 8 vCPUs (AMD EPYC).", "ωB97X-D3(BJ) relaxations of an anion, with its vibrations, and its single points in four functionals and with spin–orbit coupling, in PySCF, 3 runs (5 to 6 atoms): 1,384 to 3,284 s each on 8 vCPUs (AMD EPYC, Intel Xeon).", "CCSD(T) in a quadruple-zeta basis, in PySCF, 12 runs (5 atoms): 357 to 4,473 s each on 16 vCPUs (AMD EPYC, Intel Xeon).", "ωB97X-D3(BJ) relaxations of a neutral species, with its vibrations, and its single points in four functionals and with spin–orbit coupling, and its ions at that structure, its Hartree–Fock orbitals and its dipole in small fields, in PySCF, 2 runs (1 atoms): 20 to 36 s each on 4 vCPUs (AMD EPYC).", "CCSD(T) in a quadruple-zeta basis, in PySCF, 6 runs (1 atoms): 5 to 10 s each on 4 vCPUs (AMD EPYC).", "ωB97X-D3(BJ) relaxations of a cation, with its vibrations, and its single points in four functionals and with spin–orbit coupling, in PySCF, 2 runs (1 atoms): 7 to 14 s each on 4 vCPUs (AMD EPYC).", "ωB97X-D3(BJ) relaxations of an anion, with its vibrations, and its single points in four functionals and with spin–orbit coupling, in PySCF, 2 runs (1 atoms): 10 to 13 s each on 4 vCPUs (AMD EPYC).", "a repeat of a neutral's Hartree–Fock orbitals, in PySCF (6 atoms): 18 s on 16 vCPUs (AMD EPYC)."]}